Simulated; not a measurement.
{"formula": "Ga4GeSb2Se", "space_group": "I-42m", "property": "relaxed structure and formation energy", "method": {"name": "r²SCAN+rVV10", "program": "dft", "known_error": "On compounds with a large volume per atom in our tests, it missed measured formation enthalpies by 0.06 eV per atom and volumes by 1.7% on average."}, "notes": ["A learned potential took the relaxation's first steps, and DFT finished it. No distortion of lower symmetry was looked for, except any that an order of spins or orbitals brings, so the crystal may be unstable against one.", "The values with spin–orbit coupling rest on a further run, with no atom moved. All the others leave it out.", "The hull is built from a list of measured and predicted phases of these elements, in the same method. Most of those were relaxed by a learned potential and then loosely by DFT, which in a few left the potential's cell as it was.", "Our list of phases has no other structure of this formula, so none was compared.", "Its two gaps alone don't show whether spin–orbit coupling has inverted the bands.", "With spin–orbit coupling a gap in r²SCAN+rVV10 is usually too narrow, unless the bands are inverted, so it needn't be nearer the real one than the gap without."], "caution": "Some of these results are doubtful; see the notes after them.", "values": {"formation_energy_eV_per_atom": -0.246, "energy_above_hull_meV_per_atom": 27, "cohesive_energy_eV_per_atom": 3.31, "band_gap_eV": 0.37, "gap_is_direct": true, "least_direct_gap_eV": 0.37, "density_g_per_cm3": 5.39, "volume_Å3_per_atom": 25.98, "magnetic_order": "none", "formation_energy_with_spin_orbit_eV_per_atom": -0.245, "band_gap_with_spin_orbit_eV": 0.19, "least_direct_gap_with_spin_orbit_eV": 0.19, "dimensions_of_bonding": 3, "is_polar": false, "nearest_neighbours_Å": {"Ga–Ge": 2.45, "Ga–Se": 2.59, "Ga–Sb": 2.61}, "neighbours": {"Ga": "1 Ge at 2.45 Å, 1 Se at 2.59 Å and 2 Sb at 2.61 Å", "Ge": "4 Ga at 2.45 Å [tetrahedron]", "Sb": "4 Ga at 2.61 Å [tetrahedron]", "Se": "4 Ga at 2.59 Å [SeGa₄ tetrahedron, angles 107 to 115°]"}, "shortest_distances_of_other_pairs_Å": {"Ga–Ga": 3.99}, "lowest_mixture_of_other_formulas": [{"formula": "GaSb", "space_group": "F-43m", "share_of_atoms": 0.5, "formation_energy_eV_per_atom": -0.206, "structure_is_from": "the Materials Project"}, {"formula": "Ga2GeSe", "space_group": "I-42d", "share_of_atoms": 0.5, "formation_energy_eV_per_atom": -0.339, "structure_is_from": "Alexandria"}], "energy_above_that_mixture_meV_per_atom": 27}, "structure": {"cell": {"a": 5.921, "c": 11.855}, "sites": [["Ga", "8i", 0.2395, 0.2395, 0.1182], ["Ge", "2a", 0, 0, 0], ["Sb", "4d", 0, 0.5, 0.25], ["Se", "2b", 0, 0, 0.5]], "relaxed_in": "r²SCAN+rVV10", "before_relaxation": {"source": "a calculated one from the Alexandria database", "space_group": "I-42m", "cell": {"a": 6.028, "c": 12.076}, "sites": [["Ga", "8i", 0.2396, 0.2396, 0.1184], ["Ge", "2a", 0, 0, 0], ["Sb", "4d", 0, 0.5, 0.25], ["Se", "2b", 0, 0, 0.5]]}}, "notes_on_the_results": {"notes": ["With a gap as narrow as this crystal's, r²SCAN+rVV10 can put the wrong valley lowest, as it does in Ge.", "The formation energy is relative to α-Ga, diamond Ge, rhombohedral Sb and trigonal Se.", "No moments survive from a start with parallel spins.", "The band gap is direct, at Γ.", "In r²SCAN+rVV10, a gap as narrow as this crystal's is often half the real one, or less."]}, "run_times": {"relaxation_and_ground_state": ["The learned potential PET-MAD, first guess at the structure, which DFT may not use (8 atoms): 9 s on 4 vCPUs (Intel Xeon).", "r²SCAN+rVV10 single point, 5 runs (8 atoms): from 5 s (75 k-points, light settings) to 25 s (75 k-points, spin-polarised) on 4 vCPUs (AMD EPYC), summing to 62 s.", "r²SCAN+rVV10 relaxation (8 atoms, 5×5×5 k-mesh, 5 steps): 84 s on 4 vCPUs (Intel Xeon).", "r²SCAN+rVV10 single point with band energies, 3 runs (8 atoms, 147 k-points): from 15 s (bands at 3 k-points) to 40 s (bands at 70 k-points) on 4 vCPUs, summing to 71 s.", "r²SCAN+rVV10+SOC single point with band energies, 2 runs (8 atoms, 75 k-points): 67 s (bands at 9 k-points) and 68 s (with a search for the band edges) on 16 vCPUs.", "Together these used 51 vCPU-minutes."]}}